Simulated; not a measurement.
{"series": "The ions of Pd(allyl)₂₋ₙ(OH)ₙ, in the gas", "what_changes": "the number of allyl ligands that OH replaces, n", "about": "These values are gathered from the members' own records, and the series may have further members that aren't given here. A pair of members is compared in the methods that have both. The methods disagree on it if two put it in opposite orders, each by more than any stated margin, and it's otherwise too close to tell if one is within that margin. Signs are counted likewise. A percentage is null where the mean size is within the margin. Agreement between methods doesn't show that they're right.", "quantities": [{"quantity": "the vertical ionisation energy, in eV", "methods_and_checks": ["Single points in PySCF, in a triple-zeta basis with diffuse functions (quadruple zeta for CCSD(T)), on ωB97X-D3(BJ) structures, with a shared spin–orbit shift and, unless the value is vertical, zero-point energy. A member may never have been made. The check that follows covers only the members that are marked as within it. On 24 measured vertical ionisation energies of transition metals' compounds (d⁰ and d¹⁰ halides and oxides, metallocenes and two carbonyls), ωB97M-V is off by a mean of 0.22 eV (2.3%), which passes the limit of 5% that was set beforehand, as do its trends."], "members": [{"member": "Pd(allyl)2", "note": "In the reference determinant of B2GP-PLYP-D3(BJ), Pd(allyl)2⁺ at the neutral's structure is a mixture of spins (⟨S²⟩ is 0.95, against 0.75 for a pure doublet), which makes B2GP-PLYP-D3(BJ) less sure.", "ωB97M-V": 7.7, "PBE0-D3(BJ)": 7.61, "r²SCAN-D4": 7.59, "B2GP-PLYP-D3(BJ)": 7.84, "CCSD(T)": 7.74}, {"member": "Pd(allyl)(OH)", "ωB97M-V": 8.43, "PBE0-D3(BJ)": 8.35, "r²SCAN-D4": 8.3, "B2GP-PLYP-D3(BJ)": 8.72, "CCSD(T)": 8.69}, {"member": "Pd(OH)2", "note": "In ωB97M-V, Pd(OH)2⁺ at the neutral's structure is a mixture of spins (⟨S²⟩ is 1.51, against 0.75 for a pure doublet), and no energy is corrected for that.", "ωB97M-V": 9.94, "PBE0-D3(BJ)": 9.86, "r²SCAN-D4": 9.78, "B2GP-PLYP-D3(BJ)": 10.24, "CCSD(T)": 10.06}], "agreement": {"margin": 0.05, "all methods": {"on_each_member's_sign": {"agree": 3, "disagree": 0}, "on_each_pair's_order": {"agree": 3, "disagree": 0}}, "PBE0-D3(BJ) against ωB97M-V": {"on_each_member's_sign": {"agree": 3, "disagree": 0}, "on_each_pair's_order": {"agree": 3, "disagree": 0}, "mean_difference": -0.0833, "mean_absolute_difference_as_percent_of_the_mean_size": 1.0, "mean_absolute_difference_in_changes_between_members_as_percent_of_their_mean_size": 0.4}, "r²SCAN-D4 against ωB97M-V": {"on_each_member's_sign": {"agree": 3, "disagree": 0}, "on_each_pair's_order": {"agree": 3, "disagree": 0}, "mean_difference": -0.133, "mean_absolute_difference_as_percent_of_the_mean_size": 1.5, "mean_absolute_difference_in_changes_between_members_as_percent_of_their_mean_size": 2.2}, "B2GP-PLYP-D3(BJ) against ωB97M-V": {"on_each_member's_sign": {"agree": 3, "disagree": 0}, "on_each_pair's_order": {"agree": 3, "disagree": 0}, "mean_difference": 0.243, "mean_absolute_difference_as_percent_of_the_mean_size": 2.8, "mean_absolute_difference_in_changes_between_members_as_percent_of_their_mean_size": 7.1}, "CCSD(T) against ωB97M-V": {"on_each_member's_sign": {"agree": 3, "disagree": 0}, "on_each_pair's_order": {"agree": 3, "disagree": 0}, "mean_difference": 0.14, "mean_absolute_difference_as_percent_of_the_mean_size": 1.6, "mean_absolute_difference_in_changes_between_members_as_percent_of_their_mean_size": 9.8}}}, {"quantity": "the adiabatic ionisation energy, in eV", "methods_and_checks": ["Single points in PySCF, in a triple-zeta basis with diffuse functions (quadruple zeta for CCSD(T)), on ωB97X-D3(BJ) structures, with a shared spin–orbit shift and, unless the value is vertical, zero-point energy. A member may never have been made. Each ion has the lowest form that any start reached. Other isomers weren't searched for, and may lie lower. The check that follows covers only the members that are marked as within it. On 23 measured adiabatic ionisation energies of transition metals' compounds (small oxides, carbonyls, Cp compounds and three monofluorides), ωB97M-V is off by a mean of 0.22 eV (2.9%), which passes the limit of 5% that was set beforehand, as do its trends."], "members": [{"member": "Pd(allyl)2", "note": "In the reference determinant of B2GP-PLYP-D3(BJ), Pd(allyl)2⁺ is a mixture of spins (⟨S²⟩ is 0.94, against 0.75 for a pure doublet), which makes B2GP-PLYP-D3(BJ) less sure.", "ωB97M-V": 7.35, "PBE0-D3(BJ)": 7.29, "r²SCAN-D4": 7.24, "B2GP-PLYP-D3(BJ)": 7.51, "CCSD(T)": 7.43}, {"member": "Pd(allyl)(OH)", "ωB97M-V": 8.23, "PBE0-D3(BJ)": 8.17, "r²SCAN-D4": 8.13, "B2GP-PLYP-D3(BJ)": 8.41, "CCSD(T)": 8.47}, {"member": "Pd(OH)2", "ωB97M-V": 9.68, "PBE0-D3(BJ)": 9.56, "r²SCAN-D4": 9.44, "B2GP-PLYP-D3(BJ)": 9.99, "CCSD(T)": 9.84}], "agreement": {"margin": 0.05, "all methods": {"on_each_member's_sign": {"agree": 3, "disagree": 0}, "on_each_pair's_order": {"agree": 3, "disagree": 0}}, "PBE0-D3(BJ) against ωB97M-V": {"on_each_member's_sign": {"agree": 3, "disagree": 0}, "on_each_pair's_order": {"agree": 3, "disagree": 0}, "mean_difference": -0.08, "mean_absolute_difference_as_percent_of_the_mean_size": 1.0, "mean_absolute_difference_in_changes_between_members_as_percent_of_their_mean_size": 2.6}, "r²SCAN-D4 against ωB97M-V": {"on_each_member's_sign": {"agree": 3, "disagree": 0}, "on_each_pair's_order": {"agree": 3, "disagree": 0}, "mean_difference": -0.15, "mean_absolute_difference_as_percent_of_the_mean_size": 1.8, "mean_absolute_difference_in_changes_between_members_as_percent_of_their_mean_size": 6.0}, "B2GP-PLYP-D3(BJ) against ωB97M-V": {"on_each_member's_sign": {"agree": 3, "disagree": 0}, "on_each_pair's_order": {"agree": 3, "disagree": 0}, "mean_difference": 0.217, "mean_absolute_difference_as_percent_of_the_mean_size": 2.6, "mean_absolute_difference_in_changes_between_members_as_percent_of_their_mean_size": 6.4}, "CCSD(T) against ωB97M-V": {"on_each_member's_sign": {"agree": 3, "disagree": 0}, "on_each_pair's_order": {"agree": 3, "disagree": 0}, "mean_difference": 0.16, "mean_absolute_difference_as_percent_of_the_mean_size": 1.9, "mean_absolute_difference_in_changes_between_members_as_percent_of_their_mean_size": 6.9}}}, {"quantity": "the adiabatic electron affinity, in eV", "methods_and_checks": ["Single points in PySCF, in a triple-zeta basis with diffuse functions (quadruple zeta for CCSD(T)), on ωB97X-D3(BJ) structures, with a shared spin–orbit shift and, unless the value is vertical, zero-point energy. A member may never have been made. Each ion has the lowest form that any start reached. Other isomers weren't searched for, and may lie lower. The check that follows covers only the members that are marked as within it. On 36 measured adiabatic electron affinities of transition metals' compounds (mostly oxides and carbonyls, with only two halides), ωB97M-V is off by a mean of 0.20 eV (9.8%), which passes the limit of 12% that was set beforehand, as do its trends."], "members": [{"member": "Pd(allyl)2", "note": "In ωB97M-V the anion lies above the neutral and a free electron, so it's at best metastable.", "ωB97M-V": -0.06, "PBE0-D3(BJ)": -0.04, "r²SCAN-D4": 0.04, "B2GP-PLYP-D3(BJ)": -0.19, "CCSD(T)": -0.11}, {"member": "Pd(allyl)(OH)", "ωB97M-V": 1.04, "PBE0-D3(BJ)": 0.95, "r²SCAN-D4": 0.9, "B2GP-PLYP-D3(BJ)": 0.78, "CCSD(T)": 0.9}, {"member": "Pd(OH)2", "ωB97M-V": 2.46, "PBE0-D3(BJ)": 2.29, "r²SCAN-D4": 2.27, "B2GP-PLYP-D3(BJ)": 2.55, "CCSD(T)": 2.63}], "agreement": {"margin": 0.05, "all methods": {"on_each_member's_sign": {"agree": 2, "disagree": 0, "too_close_to_tell": 1}, "on_each_pair's_order": {"agree": 3, "disagree": 0}}, "PBE0-D3(BJ) against ωB97M-V": {"on_each_member's_sign": {"agree": 2, "disagree": 0, "too_close_to_tell": 1}, "on_each_pair's_order": {"agree": 3, "disagree": 0}, "mean_difference": -0.08, "mean_absolute_difference_as_percent_of_the_mean_size": 7.9, "mean_absolute_difference_in_changes_between_members_as_percent_of_their_mean_size": 7.5}, "r²SCAN-D4 against ωB97M-V": {"on_each_member's_sign": {"agree": 2, "disagree": 0, "too_close_to_tell": 1}, "on_each_pair's_order": {"agree": 3, "disagree": 0}, "mean_difference": -0.0767, "mean_absolute_difference_as_percent_of_the_mean_size": 12.1, "mean_absolute_difference_in_changes_between_members_as_percent_of_their_mean_size": 11.5}, "B2GP-PLYP-D3(BJ) against ωB97M-V": {"on_each_member's_sign": {"agree": 3, "disagree": 0}, "on_each_pair's_order": {"agree": 3, "disagree": 0}, "mean_difference": -0.1, "mean_absolute_difference_as_percent_of_the_mean_size": 13.5, "mean_absolute_difference_in_changes_between_members_as_percent_of_their_mean_size": 13.9}, "CCSD(T) against ωB97M-V": {"on_each_member's_sign": {"agree": 3, "disagree": 0}, "on_each_pair's_order": {"agree": 3, "disagree": 0}, "mean_difference": -0.00667, "mean_absolute_difference_as_percent_of_the_mean_size": 10.1, "mean_absolute_difference_in_changes_between_members_as_percent_of_their_mean_size": 12.3}}}, {"quantity": "the peak of the total cross section for ionisation by electrons, in Å²", "methods_and_checks": ["The binary-encounter-Bethe (BEB) model, on PySCF's Hartree–Fock orbitals with its threshold moved to DFT's ionisation energy, or on G₀W₀'s levels from ωB97X-D3(BJ). Both have core potentials beyond Ne. On 1 measured peak cross section of a transition metal's compound, BEB on Hartree–Fock's levels is off by 0.30 Å² (2.0%), but that is too few to judge."], "members": [{"member": "Pd(allyl)2", "BEB on Hartree–Fock's levels": 20.0, "BEB on G₀W₀'s levels": 23.9}, {"member": "Pd(allyl)(OH)", "BEB on Hartree–Fock's levels": 14.1, "BEB on G₀W₀'s levels": 16.8}, {"member": "Pd(OH)2", "BEB on Hartree–Fock's levels": 8.18, "BEB on G₀W₀'s levels": 10.3}], "agreement": {"BEB on G₀W₀'s levels against BEB on Hartree–Fock's levels": {"on_each_member's_sign": {"agree": 3, "disagree": 0}, "on_each_pair's_order": {"agree": 3, "disagree": 0}, "mean_difference": 2.91, "mean_absolute_difference_as_percent_of_the_mean_size": 20.6, "mean_absolute_difference_in_changes_between_members_as_percent_of_their_mean_size": 15.1}}}, {"quantity": "the mean static electronic polarisability, in Å³", "methods_and_checks": ["ωB97M-V without its VV10 term, in PySCF, with all electrons in x2c-TZVPPall and diffuse functions. The polarisability is the electronic part alone, from the dipole in small static fields. The check that follows covers only the members that are marked as within it. On 16 measured polarisabilities (of hydrides, halides, three metallocenes and OsO4), ωB97M-V is off by a mean of 0.31 Å³ (3.6%), which passes the limit of 6% that was set beforehand, as do its trends."], "members": [{"member": "Pd(allyl)2", "ωB97M-V": 16.4}, {"member": "Pd(allyl)(OH)", "ωB97M-V": 11.1}, {"member": "Pd(OH)2", "ωB97M-V": 7.48}]}]}